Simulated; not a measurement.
{"formula": "Y12Co6Ge", "space_group": "Im-3", "property": "relaxed structure and formation energy", "method": {"name": "r²SCAN", "program": "dft", "known_error": "On magnetic metals in our tests, it missed measured formation enthalpies by 0.08 eV per atom and volumes by 2% on average. Its competing phases and elements may have used any of our builds. Put on one zero, their energies agreed within 0.13 meV per atom in nine of ten, but about one magnetic run in fifty ended in another state."}, "notes": ["A learned potential took the relaxation's first steps, and DFT finished it. No distortion of lower symmetry was looked for, except any that an order of spins or orbitals brings, so the crystal may be unstable against one.", "The hull is built from a list of measured and predicted phases of these elements, in the same method. Most of those were relaxed by a learned potential and then loosely by DFT, which in a few left the potential's cell as it was.", "In our tests the cohesive energies of 22 transition metals missed by 0.4 eV per atom on average, and a compound carries its elements' errors in proportion.", "The states at the Fermi level are averaged over about 0.1 eV.", "The formation energy is relative to hcp Y (ferromagnetic in r²SCAN, unlike the real metal; the moments lower that metal by about 40 meV per Y atom), ferromagnetic fcc Co (lower in r²SCAN than its usual form) and diamond Ge.", "Our list of phases has no other structure of this formula, so none was compared.", "r²SCAN puts the magnetic metals Cr, Fe and Co too low in energy beside many of their compounds, so one that has been made can seem unstable, most of all where that element is among its competing phases. In our tests, the formation energies of CoSb, Co₂P, Zr₂Co, HfCo₂, FeGe, FeSi and Cr₃Si lay about 0.1 to 0.2 eV per atom above measured ones, but those of Pt's alloys with Cr or Fe (CrPt₃, FePt, FePt₃ and Fe₃Pt) lay about as far below.", "r²SCAN can give a metal moments that are too large, or that the real one lacks, and can choose the wrong order."], "structure": {"cell": {"a": 9.659}, "sites": [["Y", "24g", 0, 0.1928, 0.3], ["Co", "12e", 0.1115, 0, 0.5], ["Ge", "2a", 0, 0, 0]], "relaxed_in": "r²SCAN", "before_relaxation": {"source": "a calculated one from the Alexandria database", "space_group": "Im-3", "cell": {"a": 9.639}, "sites": [["Y", "24g", 0, 0.1943, 0.3005], ["Co", "12e", 0.1128, 0, 0.5], ["Ge", "2a", 0, 0, 0]]}}, "values": {"formation_energy_eV_per_atom": -0.162, "energy_above_hull_meV_per_atom": 42, "cohesive_energy_eV_per_atom": 4.46, "band_gap_eV": 0.0, "states_at_fermi_level_per_eV_per_atom": 0.5, "unenhanced_sommerfeld_coefficient_mJ_per_K2_per_mol_of_atoms": 1.19, "density_g_per_cm3": 5.5, "volume_Å3_per_atom": 23.71, "magnetic_order": "ferrimagnetic", "kind_of_order_is_decided_in_this_method": true, "net_moment_μB_per_formula_unit": 0.51, "dimensions_of_bonding": 3, "is_polar": false, "nearest_neighbours_Å": {"Co–Co": 2.15, "Y–Co": 2.7, "Y–Ge": 3.44}, "neighbours": {"Y": "4 Co (1 at 2.70, 2 at 2.89 and 1 at 3.48 Å), 1 Ge at 3.44 Å and 8 Y (4 at 3.54 and 4 at 3.60 Å)", "Co": "1 Co at 2.15 Å and 8 Y (2 at 2.70, 4 at 2.89 and 2 at 3.48 Å)", "Ge": "12 Y at 3.44 Å [icosahedron]"}, "lowest_mixture_of_other_formulas": [{"formula": "YCo", "space_group": "R-3m", "share_of_atoms": 0.632, "formation_energy_eV_per_atom": -0.116, "structure_is_from": "the Materials Project"}, {"formula": "Y", "share_of_atoms": 0.228}, {"formula": "Y5Ge3", "space_group": "P6_3/mcm", "share_of_atoms": 0.14, "formation_energy_eV_per_atom": -0.927, "structure_is_from": "the Materials Project"}], "energy_above_that_mixture_meV_per_atom": 42}, "notes_on_the_results": {"notes": ["The relaxed crystal is itself among the listed phases, one from Alexandria."]}, "run_times": {"relaxation_and_ground_state": ["The learned potential PET-OMat, first guess at the structure, which DFT may not use (19 atoms): 12 s on 4 vCPUs (Intel Xeon).", "r²SCAN single point, 2 runs (19 atoms): 7 s (5×5×5 k-mesh, light settings) and 25 s (3×3×3 k-mesh, spin-polarised) on 4 vCPUs (AMD EPYC).", "r²SCAN single point, 10 runs (spin-polarised): from 6 s to 69 s (both of those: 19 atoms, 5×5×5 k-mesh, light settings) on 16 vCPUs, summing to 5.8 min.", "r²SCAN relaxation, 4 runs: from 7 s (19 atoms, 5×5×5 k-mesh, 5 steps) to 56 s (38 atoms, 54 k-points, spin-polarised, 5 steps) on 16 vCPUs (AMD EPYC), summing to 1.7 min.", "r²SCAN single point with band energies, 2 runs (19 atoms, 6×6×6 k-mesh, spin-polarised): 20 s (bands at 35 k-points) and 84 s (bands at 59 k-points) on 16 vCPUs.", "Together these used 2.5 vCPU-hours."]}}